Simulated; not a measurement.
{"formula": "LaMn2Ir3", "space_group": "P6/mmm", "property": "plasma frequency and Fermi velocity", "method": {"name": "r²SCAN", "program": "The DFT code and BoltzTraP2 26.3.1", "known_error": "In our tests on 28 metals, its plasma frequencies missed the measured ones by 13% in the median and were mostly too high, most of all in the magnets Fe and FeSn, at 1.7 and 2.6 times the measured."}, "notes": ["BoltzTraP2 interpolated the bands from 396 irreducible k-points. The sums over the Fermi surface are at 300 K, without spin–orbit coupling. The plasma frequency is Drude's, unscreened. All electrons are taken to have one mean free path λ, which isn't calculated. Correlations that make electrons heavier are left out.", "These are the figures of the magnetic order that is given, and can change much with that order.", "The remaining notes are on the crystal's structure and ground state.", "r²SCAN can give a metal moments that are too large, or that the real one lacks, and can choose the wrong order.", "r²SCAN's large moments on Mn made several metals' volumes over 5% too large in our tests."], "structure": {"cell": {"a": 5.478, "c": 4.036}, "sites": [["La", "1a", 0, 0, 0], ["Mn", "2c", "1/3", "2/3", 0], ["Ir", "3g", 0.5, 0, 0.5]], "relaxed_in": "r²SCAN", "starting_structure": "a calculated one from the Alexandria database"}, "values": {"plasma_frequency_eV": 4.13, "rms_fermi_velocity_1e5_m_per_s": 4.58, "resistivity_times_mean_free_path_1e-16_ohm_m2": 14.1, "lowest_plasma_frequency_eV": 3.64, "highest_plasma_frequency_eV": 4.97, "resistivity_times_mean_free_path_along_best_axis_1e-16_ohm_m2": 9.73, "resistivity_times_mean_free_path_along_worst_axis_1e-16_ohm_m2": 18.1, "spin_polarisation_of_current_percent": 6}, "ground_state": {"method": "r²SCAN", "program": "dft", "energy_above_hull_meV_per_atom": 55, "magnetic_order": "ferromagnetic"}, "notes_on_the_results": {"notes": ["The plasma frequency is 3.64 eV in the ab plane and 4.97 along c, with a root mean square of 4.13.", "The resistivity times λ is 18.1 × 10⁻¹⁶ Ω m² in the ab plane and 9.73 along c, with a harmonic mean of 14.1.", "The mean plasma frequency is 3.01 eV for the majority spin and 2.84 eV for the minority spin, which add in squares. In these sums the two spins have 0.32 and 0.23 states per eV and atom, with root-mean-square velocities of 4.38 and 4.84 × 10⁵ m/s. With one relaxation time, the current's spin polarisation is 6%, in favour of the majority spin."]}, "run_times": {"this_property": ["r²SCAN single point with band energies, 5 runs (6 atoms, 1,200 k-points, spin-polarised): from 12 s (bands at 171 k-points) to 31 s (bands at 84 k-points) on 16 vCPUs, summing to 1.9 min.", "BoltzTraP2, band interpolation and Boltzmann transport, 3 runs (6 atoms, 12 bands): from 9 s (84 irreducible k-points) to 12 s (396 irreducible k-points) on 4 vCPUs (AMD EPYC), summing to 33 s.", "Together these used 32 vCPU-minutes."]}}